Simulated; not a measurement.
{"formula": "SrRh2(SeO3)4", "space_group": "P2/m", "property": "Seebeck coefficient against doping and temperature", "of": {"carriers": "electrons"}, "method": {"name": "Boltzmann equation at a constant relaxation time, on r²SCAN's bands with spin–orbit coupling", "program": "The DFT code and BoltzTraP2 26.3.1", "known_error": "In our only tests with gaps over 1 eV in r²SCAN, on three oxides and TiCoSb, whose gaps reach 2.2 eV, it fell short of all 14 measured coefficients, typically by a third."}, "notes": ["BoltzTraP2 interpolated the bands from 337 k-points that symmetry leaves distinct, and misses further points near the edges by about 1 meV.", "Each mass is that of one parabolic band with as many electrons and the same conductivity or Seebeck coefficient.", "The values without an axis are for grains of all orientations side by side. In so low a symmetry the axes are the conductivity's principal ones, which are found anew at each doping and temperature.", "While one sign of carrier conducts, the coefficient depends on how the relaxation time changes with energy, and not on its length. The second set of values has scattering in proportion to the density of states, which in doped crystals missed measurements by more, nearly always falling short, and sometimes had the wrong sign.", "Doping only moves the Fermi level in the static crystal's bands, which is crude at 10²¹ per cm³. Phonon drag and polarons are left out, and whether the crystal can be so doped or so heated isn't calculated.", "The remaining notes are on the crystal's structure and ground state.", "In our tests on compounds of Rh, Ir, Pd, Pt or Au with oxygen or a halogen, the gap in r²SCAN was typically 30 to 50% narrower than HSE06's, which may itself be too wide."], "caution": "Some of these results are doubtful; see the notes after them.", "values": {"net_doping_per_cm3": [1e+18, 1e+19, 1e+20, 1e+21], "seebeck_coefficient_microvolt_per_K": {"300 K": [-691, -493, -300, -125], "600 K": [-770, -571, -373, -179], "900 K": [-802, -604, -405, -207]}, "seebeck_coefficient_with_scattering_by_density_of_states_microvolt_per_K": {"300 K": [-594, -398, -215, -89], "600 K": [-714, -516, -321, -142], "900 K": [-764, -567, -370, -178]}, "seebeck_coefficient_by_axis_microvolt_per_K": {"best conducting": {"300 K": [-712, -514, -318, -133], "600 K": [-777, -578, -380, -182], "900 K": [-804, -606, -407, -208]}, "second": {"300 K": [-653, -455, -264, -105], "600 K": [-756, -558, -361, -177], "900 K": [-802, -603, -406, -212]}, "third": {"300 K": [-642, -445, -253, -89], "600 K": [-735, -536, -340, -154], "900 K": [-782, -584, -386, -193]}}, "conductivity_over_relaxation_time_1e18_per_ohm_m_s": {"300 K": [0.014, 0.14, 1.4, 13], "600 K": [0.012, 0.12, 1.2, 11], "900 K": [0.01, 0.1, 1.0, 9.4]}, "conductivity_over_relaxation_time_by_axis_1e18_per_ohm_m_s": {"best conducting": {"300 K": [0.028, 0.28, 2.9, 30], "600 K": [0.027, 0.27, 2.7, 26], "900 K": [0.023, 0.23, 2.3, 22]}, "second": {"300 K": [0.0078, 0.078, 0.75, 5.5], "600 K": [0.0055, 0.055, 0.54, 4.7], "900 K": [0.0044, 0.044, 0.44, 4.1]}, "third": {"300 K": [0.0056, 0.055, 0.52, 3.5], "600 K": [0.0034, 0.034, 0.33, 2.7], "900 K": [0.0025, 0.025, 0.25, 2.2]}}, "undoped_seebeck_coefficient_microvolt_per_K": {"900 K": -285}, "undoped_seebeck_coefficient_with_scattering_by_density_of_states_microvolt_per_K": {"900 K": -31}, "undoped_seebeck_coefficient_by_axis_microvolt_per_K": {"best conducting": {"900 K": -192}, "second": {"900 K": -817}, "third": {"900 K": -567}}, "undoped_conductivity_over_relaxation_time_1e18_per_ohm_m_s": {"900 K": 0.00031}, "undoped_conductivity_over_relaxation_time_by_axis_1e18_per_ohm_m_s": {"best conducting": {"900 K": 0.00077}, "second": {"900 K": 9.9e-05}, "third": {"900 K": 6.4e-05}}, "undoped_carriers_of_each_sign_per_cm3": {"900 K": 1.9e+16}, "fermi_level_above_the_conduction_band_bottom_eV": {"300 K": [-0.13, -0.07, -0.01, 0.08], "600 K": [-0.33, -0.21, -0.09, 0.05], "900 K": [-0.55, -0.38, -0.2, 0.0]}, "conductivity_mass_in_electron_masses": {"300 K": [2.0, 2.0, 2.0, 2.2], "600 K": [2.3, 2.3, 2.4, 2.5], "900 K": [2.8, 2.8, 2.8, 3.0]}, "seebeck_mass_in_electron_masses": {"300 K": [4.6, 4.6, 4.7, 4.8], "600 K": [4.2, 4.2, 4.2, 4.0], "900 K": [3.6, 3.6, 3.6, 3.4]}, "highest_power_factor_over_relaxation_time_1e10_W_per_m_K2_s": {"300 K": 21, "600 K": 36, "900 K": 40}, "doping_at_that_power_factor_per_cm3": {"300 K": 7e+20, "600 K": 1e+21, "900 K": 1e+21}, "seebeck_coefficient_at_that_power_factor_microvolt_per_K": {"300 K": -149, "600 K": -179, "900 K": -207}, "gap_of_these_bands_eV": 1.72}, "structure": {"cell": {"a": 7.026, "b": 5.383, "c": 7.021, "beta": 91.63}, "sites": [["Sr", "1a", 0, 0, 0], ["Rh", "1c", 0, 0, 0.5], ["Rh", "1e", 0.5, 0.5, 0], ["Se", "2m", 0.4176, 0, 0.7746], ["Se", "2n", 0.213, 0.5, 0.3995], ["O", "2m", 0.2829, 0, 0.5702], ["O", "2n", 0.4144, 0.5, 0.2734], ["O", "4o", 0.0785, 0.2587, 0.3026], ["O", "4o", 0.314, 0.2335, 0.9071]], "relaxed_in": "r²SCAN", "starting_structure": "a guess, made by putting other elements into another crystal's structure, and relaxing or resizing it with learned potentials"}, "ground_state": {"method": "r²SCAN", "program": "dft", "energy_above_hull_meV_per_atom": 0, "magnetic_order": "none"}, "notes_on_the_results": {"notes": ["The bands have a gap of 1.72 eV, against a gap of 1.72 eV without spin–orbit coupling.", "Within 0.3 eV of their bottom, the conduction bands have minima at Γ (one valley), at the zone-boundary point k = (0, 0.5, 0.5) (one valley, 0.03 eV higher), at Γ (one valley, 0.11 eV higher), at the zone-boundary point k = (0.5, 0.5, 0) (one valley, 0.18 eV higher) and further off at other points. Here k is in the reciprocal axes of the conventional cell. Valleys with a barrier of under 15 meV between them count as one.", "The undoped values hang on the gap, and the coefficient above all on the assumption that electrons and holes have the same relaxation time. At 900 K they hold only for a perfect crystal, since a real one's defects can outnumber so few carriers. At 900 K the coefficient can be tens of μV/K off, since the sums count no state over 18 kT from the Fermi level. At 300 and 600 K the gap is too wide for the sums to give them.", "The highest power factor is sought among the dopings of 10¹⁷ to 10²¹ per cm³ that give the coefficient the carriers' own sign, and leave the Fermi level within 0.5 eV of the gap. At 600 and 900 K it is still rising at one of those limits."]}, "run_times": {"this_property": ["r²SCAN+SOC single point with band energies, 3 runs (19 atoms, 48 k-points): from 33 s (bands at 50 k-points) to 84 s (bands at 215 k-points) on 16 vCPUs, summing to 2.8 min.", "BoltzTraP2, band interpolation and Boltzmann transport (19 atoms, 10 bands, 337 irreducible k-points): 5 s on 4 vCPUs (Intel Xeon).", "BoltzTraP2, band interpolation and search for valleys (19 atoms, 10 bands, 337 irreducible k-points): 3 s on 4 vCPUs (Intel Xeon).", "Together these used 46 vCPU-minutes."]}}